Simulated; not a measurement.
{"formula": "Ti6Pd5Au", "space_group": "Immm", "property": "magnetic ground state among collinear orders", "method": {"name": "r²SCAN", "program": "dft", "known_error": "On metals with no moment on V to Ni or in an f shell in our tests, it told rightly whether a magnet has a net moment or is an antiferromagnet in 4 of 7, gave moments to 7 of 18 that have no magnetic order, and made weak magnets' moments several times too large. Its competing phases and elements may have used any of our builds. Put on one zero, their energies agreed within 0.13 meV per atom in nine of ten, but about one magnetic run in fifty ended in another state."}, "notes": ["The moments are spins alone, and a site's is that within a sphere whose radius is about 0.4 of its atom's shortest bond.", "A label such as Ti1 counts that element's sites, in the structure's order.", "The values with spin–orbit coupling rest on a further run, with no atom moved and the spins started along c. All the others leave it out.", "r²SCAN can give a metal moments that are too large, or that the real one lacks, and can choose the wrong order."], "caution": "Some of these results are doubtful; see the notes after them.", "structure": {"cell": {"a": 4, "b": 7.817, "c": 12.003}, "sites": [["Ti", "4g", 0, 0.2445, 0], ["Ti", "8l", 0, 0.2529, 0.3324], ["Pd", "2b", 0, 0.5, 0.5], ["Pd", "4i", 0, 0, 0.1675], ["Pd", "4j", 0.5, 0, 0.3331], ["Au", "2c", 0.5, 0.5, 0]], "relaxed_in": "r²SCAN", "starting_structure": "a calculated one from the Alexandria database"}, "values": {"magnetic_order": "antiferromagnetic", "kind_of_order_is_decided_in_this_method": true, "net_moment_μB_per_formula_unit": 0.0, "site_moments_μB": {"Ti1": [0.69, -0.69], "Ti2": [0.69, -0.69]}, "with_spin_orbit": {"sizes_of_spin_moments_μB": {"Ti": 0.69}}, "without_it_on_the_same_k_points": {"sizes_of_spin_moments_μB": {"Ti": 0.69}}, "list_of_orders": [{"order": "the ground state's order (spins opposed in none of the Ti2–Ti2 pairs at 2.81 Å, none of the Ti1–Ti2 pairs at 2.83 Å and all of the Ti1–Ti1 pairs at 3.83 Å)", "energy_meV_per_magnetic_atom": -8.2}, {"order": "parallel spins", "energy_meV_per_magnetic_atom": 0}, {"order": "spins opposed in half of the Ti2–Ti2 pairs at 2.81 Å, 1/4 of the Ti1–Ti2 pairs at 2.83 Å and all of the Ti1–Ti1 pairs at 3.83 Å", "energy_meV_per_magnetic_atom": 9.1}, {"order": "spins opposed in all of the Ti2–Ti2 pairs at 2.81 Å, none of the Ti1–Ti2 pairs at 2.83 Å and all of the Ti1–Ti1 pairs at 3.83 Å", "energy_meV_per_magnetic_atom": 9.4}]}, "ground_state": {"method": "r²SCAN", "program": "dft", "energy_above_hull_meV_per_atom": 21}, "notes_on_the_results": {"notes": ["By their coarse meshes of k-points, the list's energies can be several meV off.", "Spins are parallel out to 2.84 Å, and opposed in all of the Ti1–Ti1 pairs at 3.82 Å and in all of the Ti2–Ti2 pairs at 3.86 Å. The spins form alternating (010) layers, 3.9 Å apart.", "This is the lowest state found from 27 collinear starts. The list's distances and energies, per Ti, are from rougher runs with fewer k-points, on the structure relaxed from parallel spins. With the two compared states relaxed and with the full k-points, this state lies 7.7 meV per Ti below parallel spins. The list leaves out further states, from +9.2 up."]}}